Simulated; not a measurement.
{"formula": "Sc2AuZn2", "space_group": "Cm", "property": "plasma frequency and Fermi velocity", "method": {"name": "r²SCAN", "program": "The DFT code and BoltzTraP2 26.3.1", "known_error": "In our tests on 28 metals, its plasma frequencies missed the measured ones by 13% in the median and were mostly too high, most of all in the magnets Fe and FeSn, at 1.7 and 2.6 times the measured."}, "notes": ["BoltzTraP2 interpolated the bands from 853 irreducible k-points. The sums over the Fermi surface are at 300 K, without spin–orbit coupling. The plasma frequency is Drude's, unscreened. All electrons are taken to have one mean free path λ, which isn't calculated. Correlations that make electrons heavier are left out."], "structure": {"cell": {"a": 15.845, "b": 4.335, "c": 5.402, "beta": 97.75}, "sites": [["Sc", "2a", 0, 0, 0], ["Sc", "2a", 0.2028, 0, 0.8973], ["Sc", "2a", 0.4367, 0, 0.4258], ["Sc", "2a", 0.6482, 0, 0.3509], ["Au", "2a", 0.2583, 0, 0.417], ["Au", "2a", 0.584, 0, 0.8232], ["Zn", "2a", 0.0533, 0, 0.5161], ["Zn", "2a", 0.3828, 0, 0.909], ["Zn", "2a", 0.8292, 0, 0.1627], ["Zn", "2a", 0.8345, 0, 0.6611]], "relaxed_in": "r²SCAN", "starting_structure": "a calculated one from the Alexandria database"}, "values": {"plasma_frequency_eV": 2.51, "rms_fermi_velocity_1e5_m_per_s": 2.66, "resistivity_times_mean_free_path_1e-16_ohm_m2": 22.7, "lowest_plasma_frequency_eV": 2.04, "highest_plasma_frequency_eV": 2.89, "resistivity_times_mean_free_path_along_best_axis_1e-16_ohm_m2": 17.6, "resistivity_times_mean_free_path_along_worst_axis_1e-16_ohm_m2": 33.1}, "ground_state": {"method": "r²SCAN", "program": "dft", "energy_above_hull_meV_per_atom": 51, "magnetic_order": "none"}, "notes_on_the_results": {"notes": ["The plasma frequency is 2.89 eV at 9° from [10−1], 2.53 along b and 2.04 at 26° from the normal to the ab plane, with a root mean square of 2.51. On their own k-mesh, these sums have 0.62 states per eV and atom at the Fermi level.", "The resistivity times λ is 17.6 × 10⁻¹⁶ Ω m² at 5° from [10−1], 22.1 along b and 33.1 at 23° from the normal to the ab plane, with a harmonic mean of 22.7."]}, "run_times": {"this_property": ["r²SCAN single point with band energies, 5 runs (10 atoms, 240 k-points): from 15 s (bands at 320 k-points) to 85 s (bands at 313 k-points) on 16 vCPUs, summing to 2.9 min.", "BoltzTraP2, band interpolation and Boltzmann transport, 3 runs (10 atoms): from 2 s (8 bands, 113 irreducible k-points) to 4 s (7 bands, 853 irreducible k-points) on 4 vCPUs (Intel Xeon), summing to 8 s.", "Together these used 46 vCPU-minutes."]}}